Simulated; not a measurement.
{"formula": "YbCuAl", "space_group": "P-62m", "property": "Bader charges", "method": {"name": "r²SCAN, with Bader's analysis of the density", "program": "our DFT code", "known_error": "In our tests on over 100 crystals, our DFT code's and VASP's mean charges of an element differed by 0.01 e in the median, and by about 0.3 e at most, in perchlorates, where our DFT code's match a calculation with all the electrons."}, "notes": ["Sites are numbered by element in the order of the structure's list, and are given only where an element's atoms differ by 0.05 e or more.", "A Bader charge is not an oxidation state: in a salt it's usually smaller, and in an alloy it also counts how the atoms share the space.", "Our own script averages the atoms' charges, and gives any maximum of the density on a bond between two like atoms of a non-metal or metalloid to those atoms.", "Electrons between the atoms, as in an electride, count as an atom's unless the density has a maximum there.", "The values leave out spin–orbit coupling.", "The remaining notes are on the crystal's structure and ground state.", "r²SCAN binds trivalent Yb too weakly, by about 0.6 eV for each Yb atom beyond its usual error, and divalent YbCl₂ by 0.4, in our tests against measurement. It also puts Yb's filled 4f levels too high, which narrows the gap of a compound of divalent Yb or closes it."], "caution": "The crystal's structure or ground state is in some doubt; see the notes after the results.", "values": {"mean_charges_e": {"Yb": 1.28, "Cu": -1.63, "Al": 0.34}, "charges_of_unlike_sites_e": {"Cu1": -2.16, "Cu2": -1.36}, "mean_basin_volumes_Å3": {"Yb": 16.5, "Cu": 23.0, "Al": 16.6}}, "structure": {"cell": {"a": 6.935, "c": 4.038}, "sites": [["Yb", "3f", 0.4176, 0, 0], ["Cu", "1a", 0, 0, 0], ["Cu", "2d", "1/3", "2/3", 0.5], ["Al", "3g", 0.767, 0, 0.5]], "relaxed_in": "r²SCAN", "starting_structure": "a calculated one from the Materials Project"}, "ground_state": {"method": "r²SCAN", "program": "our DFT code", "energy_above_hull_meV_per_atom": 1, "magnetic_order": "none"}, "notes_on_the_results": {"notes": ["The remaining notes are on the crystal's structure and ground state.", "Spin–orbit coupling takes the ground state's density of states at the Fermi level from 0.98 to 1.75 per eV per atom. So large a change may come from a sharp peak, and is then unreliable."]}, "run_times": {"this_property": ["Our DFT code, r²SCAN single point with Bader charges (9 atoms, 637 k-points): 55 s on 4 vCPUs (AMD EPYC)."]}}